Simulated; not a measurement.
{"formula": "SrRh2Al10", "space_group": "Cmcm", "property": "Bader charges", "method": {"name": "r²SCAN, with Bader's analysis of the density", "program": "our DFT code", "known_error": "In our tests on over 100 crystals, our DFT code's and VASP's mean charges of an element differed by 0.01 e in the median, and by about 0.3 e at most, in perchlorates, where our DFT code's match a calculation with all the electrons."}, "notes": ["Sites are numbered by element in the order of the structure's list, and are given only where an element's atoms differ by 0.05 e or more.", "A Bader charge is not an oxidation state: in a salt it's usually smaller, and in an alloy it also counts how the atoms share the space.", "Our own script averages the atoms' charges, and gives any maximum of the density on a bond between two like atoms of a non-metal or metalloid to those atoms.", "Electrons between the atoms, as in an electride, count as an atom's unless the density has a maximum there."], "structure": {"cell": {"a": 9.096, "b": 10.348, "c": 9.139}, "sites": [["Sr", "4c", 0, 0.1223, 0.25], ["Rh", "8d", 0.25, 0.25, 0], ["Al", "8e", 0.2268, 0, 0], ["Al", "8f", 0, 0.1628, 0.6021], ["Al", "8f", 0, 0.3802, 0.0543], ["Al", "8g", 0.1464, 0.6268, 0.25], ["Al", "8g", 0.2285, 0.3655, 0.25]], "relaxed_in": "r²SCAN", "starting_structure": "a calculated one from the Alexandria database"}, "values": {"mean_charges_e": {"Sr": 1.22, "Rh": -4.23, "Al": 0.72}, "charges_of_unlike_sites_e": {"Al1": 0.96, "Al2": 0.68, "Al3": 0.67, "Al4": 0.55, "Al5": 0.76}, "mean_basin_volumes_Å3": {"Sr": 17.1, "Rh": 33.4, "Al": 13.1}}, "ground_state": {"method": "r²SCAN", "program": "our DFT code", "energy_above_hull_meV_per_atom": 0, "magnetic_order": "none"}, "run_times": {"this_property": ["Our DFT code, r²SCAN single point with Bader charges (26 atoms, 240 k-points): 59 s on 16 vCPUs (AMD EPYC)."]}}